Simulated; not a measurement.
{"material": "PbHf₀.₂₅Ti₀.₇₅O₃/Y₀.₅Bi₀.₅Al₀.₂₅Lu₀.₇₅O₃ on SrTiO₃(001)", "family": "junctions of perovskite oxides", "design": {"substrate": "SrTiO3", "face": "001", "first": "PbHf0.25Ti0.75O3", "second": "Y0.5Bi0.5Al0.25Lu0.75O3"}, "junction": "PbHf₀.₂₅Ti₀.₇₅O₃/Y₀.₅Bi₀.₅Al₀.₂₅Lu₀.₇₅O₃ on SrTiO₃(001)", "structure": "perovskite", "substrate": "SrTiO₃", "face": "(001)", "method": {"program": "dft", "version": "0.2.0 for most permittivities and relaxations of superlattices", "settings": "PAW at 520 eV. Each layer is relaxed in r²SCAN as a strained bulk crystal. Its band edges are those of a dielectric-dependent hybrid, which is PBE0 with its share of exact exchange set once to the inverse of the layer's electronic permittivity in r²SCAN. r²SCAN adds the shifts from a finer k-mesh and from spin–orbit coupling. The potentials at the atoms of an r²SCAN superlattice line up the two layers, whose middles are held while the interfaces relax, and the barriers are the mean of its two interfaces'."}, "check_against_measurements": {"summary": "The barrier for holes was compared with five measured junctions (Schafranek et al., 2011; Treske et al., 2015; Baniecki et al., 2017; Kim et al., 2019; Hoffmann et al., 2026), which are too few for a verdict. Two of the five are photoemission values that their authors think 0.3 and 0.4 eV too small, and two more junctions were left out since laboratories disagree. Its mean error was 0.58 eV in a value, more than the measured values' mean size of 0.34 eV, and 0.43 eV in a change between two junctions, which beats predicting no change (0.73 eV) only through one of the five. Two barriers calculated as 1.1 eV were measured as 0.16 and 0.30 eV, and one calculated as −0.54 eV as 0.15 eV. HSE06, which hadn't been chosen beforehand, did better on the same five, with 0.37 eV in a value and 0.16 eV in a change. The barrier for electrons did worse than predicting no change, with a mean error of 1.2 eV on six junctions, whose values were derived from valence offsets and gaps, or from tunnelling fits that their authors call underestimates (Kim et al., 2017 and 2019; Cho et al., 2021). Alloys and the gaps are unchecked.", "properties": {"barrier for holes": {"bar": "missed, with too few cases, an error in a change of 0.43 eV, against a bar of 0.35 and 0.73 for predicting no change, and an error in a value of 0.58 eV, against a bar of 0.17", "least_change_taken_as_resolved": "0.75 eV"}}, "failed": {"barrier for electrons": "an error in a change of 0.83 eV, against a bar of 0.13 and 0.27 for predicting no change"}}, "warnings": "An alloy is one small ordered cell, the interfaces are undoped, and the atoms don't vibrate. Whether a layer could be grown, or would relax its strain, separate or take another structure, is untested. Each bulk layer keeps a centre of inversion, so a ferroelectric is calculated unpolarised. The superlattice's free planes can polarise. In five junctions with a titanate, barring their moves in the plane changed the r²SCAN line-up by up to 0.05 eV. Relaxed in the DFT code's r²SCAN, eleven alloys' lattice constants lay from 0.1% below to 0.8% above the interpolated ones, so an alloy's strains can be out by that much. Two B cations in equal amounts are in rock-salt order, whose gap may be far from a random alloy's. The layers share an AO plane at one interface and a BO₂ plane at the other, and the barriers are the mean of the two. Those planes leave no charge even where the cations' valences differ, so any electron gas is left out.", "definitions": "The barrier for electrons is the second layer's conduction edge less the first's, and that for holes is the first's valence edge less the second's. Of the four methods, the last is the result, and the only one that the check against measurements speaks of. The substrate only sets the lattice in the plane. Strain is positive under tension, against a lattice that in an alloy is interpolated linearly between calculated ones.", "barriers_from_the_first_layer_into_the_second_eV": {"r²SCAN": {"electrons": 2.331, "holes": -0.525}, "HSE06": {"electrons": 2.117, "holes": -0.382}, "dielectric-dependent hybrid": {"electrons": 2.357, "holes": -0.122}, "that hybrid with spin–orbit coupling": {"electrons": 1.744, "holes": -0.156}}, "calculated_alignment": "staggered (type II)", "layers": [{"material": "PbHf₀.₂₅Ti₀.₇₅O₃", "is_an_ordered_model_of_an_alloy": true, "strains_along_the_cell_vectors_in_the_plane_percent": [-1.83, -1.83], "principal_strains_in_the_plane_percent": [-1.83, -1.83], "strain_along_the_growth_percent": 1.98, "mean_bonds_A": {"Hf–O": 2.063, "Ti–O": 1.968}, "mean_B_O_B_angles_degrees": {"in the plane": 165.6, "across the plane": 177.9}, "electronic_permittivity_r2scan": 7.11, "share_of_exact_exchange": 0.141, "orbitals_of_the_edges_r2scan": {"valence": {"O 2p": 0.738, "Pb 6s": 0.258}, "conduction": {"Ti 3d": 1.0}}, "gap_eV": {"r²SCAN": 1.776, "HSE06": 2.583, "dielectric-dependent hybrid": 2.471, "that hybrid with spin–orbit coupling": 2.447}, "structure_before_relaxing_A": {"symbols": ["O", "O", "O", "O", "O", "O", "O", "O", "O", "O", "O", "O", "Hf", "Ti", "Ti", "Ti", "Pb", "Pb", "Pb", "Pb"], "cell": [[5.524, 0.0, 0.0], [0.0, 5.524, 0.0], [0.0, 0.0, 8.04569]], "positions": [[1.2429, 1.5191, -0.201162], [4.0049, 1.2429, 0.201162], [1.5191, 4.2811, -0.201162], [4.2811, 4.0049, 0.201162], [0.276173, 0.0, 2.011423], [2.485827, 2.762, 2.011423], [1.2429, 1.5191, 4.224007], [4.0049, 1.2429, 3.821683], [1.5191, 4.2811, 4.224007], [4.2811, 4.0049, 3.821683], [-0.276173, 0.0, 6.034268], [3.038173, 2.762, 6.034268], [0.0, 0.0, 0.0], [2.762, 2.762, 0.0], [0.0, 0.0, 4.022845], [2.762, 2.762, 4.022845], [2.762, 0.0, 2.011423], [0.0, 2.762, 2.011423], [2.762, 0.0, 6.034268], [0.0, 2.762, 6.034268]]}, "structure_after_relaxing_A": {"symbols": ["O", "O", "O", "O", "O", "O", "O", "O", "O", "O", "O", "O", "Hf", "Ti", "Ti", "Ti", "Pb", "Pb", "Pb", "Pb"], "cell": [[5.524, 0.0, 0.0], [0.0, 5.524, 0.0], [0.000466, -0.008834, 8.114511]], "positions": [[1.152584, 1.687698, 8.099439], [3.827538, 1.152204, 0.02517], [1.696928, 4.362961, 8.089341], [4.371883, 3.827468, 0.015072], [0.033273, -0.013036, 2.085858], [2.726235, 2.772373, 2.04439], [1.457527, 1.301247, 4.070636], [4.218495, 1.452737, 4.030549], [1.305971, 4.062429, 4.083963], [4.066939, 4.213919, 4.043876], [5.491193, 0.004202, 6.028653], [2.798231, 2.742792, 6.070121], [-0.0, -0.0, 0.0], [2.762, 2.762, 0.0], [0.000233, -0.004417, 4.057256], [2.762233, 2.757583, 4.057256], [2.759068, -0.009246, 2.089598], [0.013864, 2.759696, 2.089193], [2.765398, 0.000412, 6.024913], [-0.013398, 2.755469, 6.025319]]}}, {"material": "Y₀.₅Bi₀.₅Al₀.₂₅Lu₀.₇₅O₃", "is_an_ordered_model_of_an_alloy": true, "strains_along_the_cell_vectors_in_the_plane_percent": [-2.88, -2.88], "principal_strains_in_the_plane_percent": [-2.88, -2.88], "strain_along_the_growth_percent": 4.4, "mean_bonds_A": {"Al–O": 1.973, "Lu–O": 2.188}, "mean_B_O_B_angles_degrees": {"in the plane": 139.1, "across the plane": 141.2}, "electronic_permittivity_r2scan": 4.86, "share_of_exact_exchange": 0.206, "orbitals_of_the_edges_r2scan": {"valence": {"O 2p": 0.764, "Lu 4f": 0.045, "Y 4d": 0.017, "Bi 6s": 0.16, "Bi 6p": 0.006}, "conduction": {"O 2s": 0.089, "O 2p": 0.224, "Lu 6s": 0.016, "Lu 5d": 0.123, "Y 4d": 0.043, "Bi 6p": 0.499}}, "gap_eV": {"r²SCAN": 3.582, "HSE06": 4.318, "dielectric-dependent hybrid": 4.707, "that hybrid with spin–orbit coupling": 4.036}, "structure_before_relaxing_A": {"symbols": ["O", "O", "O", "O", "O", "O", "O", "O", "O", "O", "O", "O", "Al", "Lu", "Lu", "Lu", "Y", "Bi", "Y", "Bi"], "cell": [[5.524, 0.0, 0.0], [0.0, 5.524, 0.0], [0.0, 0.0, 8.18645]], "positions": [[1.2429, 1.5191, -0.204662], [4.0049, 1.2429, 0.204662], [1.5191, 4.2811, -0.204662], [4.2811, 4.0049, 0.204662], [0.276198, 0.0, 2.046612], [2.485802, 2.762, 2.046612], [1.2429, 1.5191, 4.297887], [4.0049, 1.2429, 3.888563], [1.5191, 4.2811, 4.297887], [4.2811, 4.0049, 3.888563], [-0.276198, 0.0, 6.139837], [3.038198, 2.762, 6.139837], [0.0, 0.0, 0.0], [2.762, 2.762, 0.0], [0.0, 0.0, 4.093225], [2.762, 2.762, 4.093225], [2.762, 0.0, 2.046612], [0.0, 2.762, 2.046612], [2.762, 0.0, 6.139837], [0.0, 2.762, 6.139837]]}, "structure_after_relaxing_A": {"symbols": ["O", "O", "O", "O", "O", "O", "O", "O", "O", "O", "O", "O", "Al", "Lu", "Lu", "Lu", "Y", "Bi", "Y", "Bi"], "cell": [[5.524, 0.0, 0.0], [0.0, 5.524, 0.0], [0.045525, 0.014361, 8.397629]], "positions": [[1.057138, 1.545549, 7.921954], [3.970085, 1.006926, 0.455279], [1.59944, 4.531435, 7.94235], [4.512387, 3.992812, 0.475675], [0.74212, 0.203724, 1.972033], [2.130667, 3.088521, 2.080675], [1.088243, 1.693991, 4.934833], [3.771485, 1.008838, 3.528217], [1.79804, 4.529523, 4.869412], [4.481282, 3.84437, 3.462796], [4.827405, -0.189363, 6.425596], [3.438858, 2.449841, 6.316954], [0.0, -0.0, -0.0], [2.762, 2.762, -0.0], [0.022762, 0.007181, 4.198815], [2.784762, 2.769181, 4.198815], [2.919133, -0.259185, 1.99004], [-0.055751, 2.519684, 1.962959], [2.650391, 0.273547, 6.407589], [0.101275, 3.018678, 6.434671]]}}], "superlattice": {"thicknesses_A": {"PbHf₀.₂₅Ti₀.₇₅O₃": 22.3, "Y₀.₅Bi₀.₅Al₀.₂₅Lu₀.₇₅O₃": 27.3}, "atoms_held": [1, 3, 6, 8, 11, 14, 17, 20, 23, 26, 29, 31, 34, 36, 39, 42, 45, 48, 51, 53, 56, 59, 63, 66, 70, 73, 76, 79, 82, 85, 89, 92, 95, 98, 102, 105, 108, 111, 115, 118], "structure_before_relaxing_A": {"symbols": ["O", "O", "O", "O", "O", "O", "O", "O", "O", "O", "O", "O", "O", "O", "O", "O", "O", "O", "O", "O", "O", "O", "O", "O", "O", "O", "O", "O", "O", "O", "O", "O", "O", "Hf", "Hf", "Hf", "Ti", "Ti", "Ti", "Ti", "Ti", "Ti", "Ti", "Ti", "Pb", "Pb", "Pb", "Pb", "Pb", "Pb", "Pb", "Pb", "Pb", "Pb", "Pb", "O", "O", "O", "O", "O", "O", "O", "O", "O", "O", "O", "O", "O", "O", "O", "O", "O", "O", "O", "O", "O", "O", "O", "O", "O", "O", "O", "O", "O", "O", "O", "O", "O", "O", "O", "O", "O", "O", "O", "Al", "Al", "Al", "Lu", "Lu", "Lu", "Lu", "Lu", "Lu", "Lu", "Lu", "Lu", "Lu", "Y", "Y", "Y", "Bi", "Bi", "Bi", "Y", "Y", "Y", "Y", "Bi", "Bi", "Bi"], "cell": [[5.524, 0.0, 0.0], [0.0, 5.524, 0.0], [0.149238, 0.02238, 49.6072]], "positions": [[1.301356, 1.718912, 49.592127], [1.152584, 1.687698, 8.099439], [1.15305, 1.678864, 16.21395], [3.828004, 1.14337, 8.139681], [3.82847, 1.134536, 16.254192], [1.8457, 4.394175, 49.582029], [1.696928, 4.362961, 8.089341], [1.697394, 4.354127, 16.203852], [4.372349, 3.818634, 8.129583], [4.372815, 3.8098, 16.244094], [0.033273, 5.510964, 2.085858], [0.033739, 5.50213, 10.200369], [5.558205, 5.493296, 18.31488], [2.726235, 2.772373, 2.04439], [2.726701, 2.763539, 10.158901], [2.727167, 2.754705, 18.273412], [1.457527, 1.301247, 4.070636], [1.457993, 1.292413, 12.185147], [1.458459, 1.283579, 20.299658], [4.218495, 1.452737, 4.030549], [4.218961, 1.443903, 12.14506], [4.219427, 1.435069, 20.259571], [1.305971, 4.062429, 4.083963], [1.306437, 4.053595, 12.198474], [1.306903, 4.044761, 20.312985], [4.066939, 4.213919, 4.043876], [4.067405, 4.205085, 12.158387], [4.067871, 4.196251, 20.272898], [5.491193, 0.004202, 6.028653], [5.491659, 5.519368, 14.143164], [2.798231, 2.742792, 6.070121], [2.798697, 2.733958, 14.184632], [2.799163, 2.725124, 22.299143], [-0.0, 0.0, -0.0], [5.524466, 5.515166, 8.114511], [5.524932, 5.506332, 16.229022], [2.762466, 2.753166, 8.114511], [2.762932, 2.744332, 16.229022], [5.524233, 5.519583, 4.057256], [5.524699, 5.510749, 12.171767], [5.525165, 5.501915, 20.286278], [2.762233, 2.757583, 4.057256], [2.762699, 2.748749, 12.171767], [2.763165, 2.739915, 20.286278], [2.759068, 5.514754, 2.089598], [2.759534, 5.50592, 10.204109], [2.76, 5.497086, 18.31862], [0.013864, 2.759696, 2.089193], [5.53833, 2.750862, 10.203704], [5.538796, 2.742028, 18.318215], [2.765398, 5.524412, 6.024913], [2.765864, 5.515578, 14.139424], [5.510602, 2.755469, 6.025319], [5.511068, 2.746635, 14.13983], [5.511534, 2.737801, 22.254341], [1.024276, 1.510485, 23.938637], [1.069801, 1.524846, 32.336266], [1.115326, 1.539207, 40.733895], [3.982748, 0.986223, 24.869591], [4.028273, 1.000584, 33.26722], [4.073798, 1.014945, 41.664849], [3.970085, 1.006926, 0.455279], [1.566578, 4.496371, 23.959033], [1.612103, 4.510732, 32.356662], [1.657628, 4.525093, 40.754291], [4.52505, 3.972109, 24.889987], [4.570575, 3.98647, 33.287616], [4.6161, 4.000831, 41.685245], [4.512387, 3.992812, 0.475675], [0.754783, 0.183021, 26.386345], [0.800308, 0.197382, 34.783974], [0.845833, 0.211743, 43.181603], [2.14333, 3.067818, 26.494987], [2.188855, 3.082179, 34.892616], [2.23438, 3.09654, 43.290245], [1.100906, 1.673288, 29.349145], [1.146431, 1.687649, 37.746774], [1.191956, 1.70201, 46.144403], [3.784148, 0.988135, 27.942529], [3.829673, 1.002496, 36.340158], [3.875198, 1.016857, 44.737787], [1.810703, 4.50882, 29.283724], [1.856228, 4.523181, 37.681353], [1.901753, 4.537542, 46.078982], [4.493945, 3.823667, 27.877108], [4.53947, 3.838028, 36.274737], [4.584995, 3.852389, 44.672366], [4.794543, 5.299573, 22.442279], [4.840068, 5.313934, 30.839908], [4.885593, 5.328295, 39.237537], [4.931118, 5.342656, 47.635166], [3.451521, 2.429138, 30.731266], [3.497046, 2.443499, 39.128895], [3.542571, 2.45786, 47.526524], [5.536663, 5.503297, 24.414312], [5.582188, 5.517658, 32.811941], [5.627713, 5.532019, 41.20957], [2.774663, 2.741297, 24.414312], [2.820188, 2.755658, 32.811941], [2.865713, 2.770019, 41.20957], [2.762, 2.762, -0.0], [5.559425, 5.510478, 28.613127], [5.60495, 5.524839, 37.010756], [5.650475, 5.5392, 45.408385], [2.797425, 2.748478, 28.613127], [2.84295, 2.762839, 37.010756], [2.888475, 2.7772, 45.408385], [2.931796, 5.244112, 26.404352], [2.977321, 5.258473, 34.801981], [3.022846, 5.272834, 43.19961], [5.480912, 2.498981, 26.377271], [5.526437, 2.513342, 34.7749], [5.571962, 2.527703, 43.172529], [2.617529, 0.238483, 22.424272], [2.663054, 0.252844, 30.821901], [2.708579, 0.267205, 39.21953], [2.754104, 0.281566, 47.617159], [0.113938, 2.997975, 30.848983], [0.159463, 3.012336, 39.246612], [0.204988, 3.026697, 47.644241]]}, "structure_after_relaxing_A": {"symbols": ["O", "O", "O", "O", "O", "O", "O", "O", "O", "O", "O", "O", "O", "O", "O", "O", "O", "O", "O", "O", "O", "O", "O", "O", "O", "O", "O", "O", "O", "O", "O", "O", "O", "Hf", "Hf", "Hf", "Ti", "Ti", "Ti", "Ti", "Ti", "Ti", "Ti", "Ti", "Pb", "Pb", "Pb", "Pb", "Pb", "Pb", "Pb", "Pb", "Pb", "Pb", "Pb", "O", "O", "O", "O", "O", "O", "O", "O", "O", "O", "O", "O", "O", "O", "O", "O", "O", "O", "O", "O", "O", "O", "O", "O", "O", "O", "O", "O", "O", "O", "O", "O", "O", "O", "O", "O", "O", "O", "O", "Al", "Al", "Al", "Lu", "Lu", "Lu", "Lu", "Lu", "Lu", "Lu", "Lu", "Lu", "Lu", "Y", "Y", "Y", "Bi", "Bi", "Bi", "Y", "Y", "Y", "Y", "Bi", "Bi", "Bi"], "cell": [[5.524, 0.0, 0.0], [0.0, 5.524, 0.0], [0.149238, 0.02238, 49.6072]], "positions": [[1.183278, 1.628879, 48.976468], [1.152584, 1.687698, 8.099439], [1.146498, 1.647332, 16.163446], [3.828004, 1.14337, 8.139681], [3.816877, 1.140987, 16.297537], [1.744622, 4.508792, 48.949412], [1.696928, 4.362961, 8.089341], [1.655961, 4.3223, 16.133393], [4.372349, 3.818634, 8.129583], [4.333884, 3.80488, 16.295542], [0.138899, 5.488205, 2.049102], [0.033739, 5.50213, 10.200369], [5.672392, 5.393303, 18.339227], [2.590309, 2.622644, 2.17274], [2.726701, 2.763539, 10.158901], [2.532398, 2.703612, 18.306137], [1.379345, 1.296311, 4.1957], [1.457993, 1.292413, 12.185147], [1.215735, 1.383026, 20.604632], [4.11494, 1.297769, 4.027874], [4.218961, 1.443903, 12.14506], [3.905041, 1.141644, 20.125458], [1.332218, 4.064384, 4.161767], [1.306437, 4.053595, 12.198474], [1.55973, 4.269094, 20.688298], [4.142311, 4.061711, 4.002676], [4.067405, 4.205085, 12.158387], [4.260457, 3.914864, 20.141118], [5.412921, -0.084583, 6.038879], [5.491659, 5.519368, 14.143164], [2.837909, 2.69064, 6.105092], [2.798697, 2.733958, 14.184632], [3.068865, 2.510747, 22.191158], [-0.133229, 0.017128, -0.112472], [5.524466, 5.515166, 8.114511], [5.493247, 5.503291, 16.269843], [2.762466, 2.753166, 8.114511], [2.70838, 2.748799, 16.221591], [5.525661, 5.600732, 4.063348], [5.524699, 5.510749, 12.171767], [5.370345, 5.587277, 20.447569], [2.7198, 2.843548, 4.110322], [2.762699, 2.748749, 12.171767], [2.780365, 2.845193, 20.315837], [2.73821, 5.690463, 2.193488], [2.759534, 5.50592, 10.204109], [2.664157, 5.588041, 18.300868], [-0.047531, 2.890938, 2.226914], [5.53833, 2.750862, 10.203704], [5.488089, 2.809771, 18.293997], [2.784437, 5.631279, 6.073642], [2.765864, 5.515578, 14.139424], [5.471212, 2.846086, 6.074489], [5.511068, 2.746635, 14.13983], [5.628752, 2.921024, 22.394016], [1.243664, 1.414767, 23.939054], [1.069801, 1.524846, 32.336266], [1.112441, 1.53378, 40.699254], [4.201412, 1.062121, 24.847862], [4.028273, 1.000584, 33.26722], [4.06319, 1.009778, 41.623551], [3.602768, 0.852772, 0.118434], [1.65937, 4.481323, 23.8636], [1.612103, 4.510732, 32.356662], [1.641776, 4.509796, 40.716295], [4.632907, 4.034006, 24.872061], [4.570575, 3.98647, 33.287616], [4.598842, 4.00372, 41.648173], [4.683071, 3.655579, 0.14185], [0.878457, 0.157387, 26.382469], [0.800308, 0.197382, 34.783974], [0.853893, 0.203224, 43.092425], [2.244281, 3.098073, 26.434954], [2.188855, 3.082179, 34.892616], [2.238192, 3.095836, 43.245163], [1.156803, 1.698561, 29.336344], [1.146431, 1.687649, 37.746774], [1.25292, 1.678332, 46.063585], [3.908539, 1.060002, 27.868745], [3.829673, 1.002496, 36.340158], [3.96307, 1.080292, 44.615392], [1.882113, 4.533702, 29.275297], [1.856228, 4.523181, 37.681353], [2.00333, 4.613967, 45.870461], [4.52358, 3.886917, 27.826044], [4.53947, 3.838028, 36.274737], [4.616345, 3.860717, 44.606754], [4.913041, 5.449299, 22.244008], [4.871698, 5.323679, 30.824014], [4.885593, 5.328295, 39.237537], [4.941059, 5.392133, 47.464054], [3.479679, 2.434967, 30.722761], [3.497046, 2.443499, 39.128895], [3.551861, 2.500862, 47.449493], [5.779549, 5.516516, 24.578147], [5.582188, 5.517658, 32.811941], [5.619212, 5.529264, 41.16943], [2.856364, 2.746086, 24.351072], [2.820188, 2.755658, 32.811941], [2.85707, 2.766561, 41.187938], [2.76169, 2.834551, -0.023054], [5.62934, 5.52777, 28.610724], [5.60495, 5.524839, 37.010756], [5.707614, 5.544476, 45.258084], [2.845538, 2.768961, 28.573983], [2.84295, 2.762839, 37.010756], [2.909745, 2.79449, 45.333997], [3.081292, 5.269995, 26.347656], [2.977321, 5.258473, 34.801981], [3.027738, 5.268299, 43.173415], [5.540157, 2.547906, 26.3516], [5.526437, 2.513342, 34.7749], [5.561225, 2.523701, 43.110098], [2.604187, 0.245583, 22.230206], [2.694317, 0.257846, 30.838758], [2.708579, 0.267205, 39.21953], [2.750075, 0.356741, 47.497203], [0.135369, 2.997213, 30.847363], [0.159463, 3.012336, 39.246612], [0.186145, 3.030855, 47.505583]]}}, "run_times": ["r²SCAN relaxation of a strained layer in the DFT code, 4 runs (20 atoms): 72 to 158 s each on 16 vCPUs (AMD EPYC, Intel Xeon).", "r²SCAN bands and permittivity of a strained layer in the DFT code, 2 runs (20 atoms): 166 to 252 s each on 16 vCPUs (AMD EPYC, Intel Xeon).", "r²SCAN, HSE06, dielectric-dependent hybrid and spin–orbit levels of a strained layer in the DFT code, 2 runs (20 atoms): 212 to 380 s each on 16 vCPUs (AMD EPYC).", "r²SCAN relaxation of the superlattice (120 atoms): 502 s on 16 vCPUs (Intel Xeon)."]}